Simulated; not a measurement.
{"material": "amorphous SiO₂/largely crystalline HfO₂ with an oxide layer of 75% Y and 25% Tl", "family": "dipole layers between amorphous silica and largely crystalline hafnia", "design": {"dopant": "Tl", "codopant": "Y", "share": 75}, "added_cations_1e14_per_cm2": {"Tl": 1.81, "Y": 5.44}, "method": "Learned potentials made this structure. NEP89 quenched the two films, and PET-MAD relaxed them, and then, with every mass set to 25 u, melted the middle of the stack at 5000 K, held it at 3200 K for 4.5 ps, cooled it to 1400 K in 9 ps and then to 100 K, and relaxed it. r²SCAN at 500 eV (PAW, Γ point, dipole correction) then relaxed it for up to 12 steps, towards 0.12 eV/Å. Atoms tagged 0 stayed where the potentials put them, and those tagged 2 moved as one body. The undoped stacks' and crystalline oxides' values were calculated beforehand in the DFT code, with the same PAW files. A threshold shift is the vacuum step of a blank, which is the same stack with a layer of HfO₂, less this stack's.", "check_against_measurements": "This method missed its check: for six elements, differences between mean shifts were 0.32 V off, where 0.25 was allowed and predicting no change gives 0.44. That supports a large change's direction, and not its size. The other quantities are unchecked. No measured shift was compared for Tl. Measured with Y alone, in other stacks: −0.14 V for 0.1 nm of its oxide, and −0.22 V for 0.7 nm (Zheng et al., IEEE Transactions on Electron Devices, 2022).", "limits": "There is no silicon channel, gate metal or fixed charge, and the layer was put at the interface by hand. The potentials have no explicit long-range electrostatics. PET-MAD's energies favour large dipoles more than r²SCAN's do, so it probably exaggerates differences between layers. The slab's free faces can set its gap. The melt's height is fixed by an assumed volume for each oxide, which the added thickness mostly repeats.", "note": "This is one small glass. Its step scatters from glass to glass by 0.6 to 1.2 V, depending on the layer, so only the mean of many is a prediction. A state's shares are as the DFT code divides it among the atoms, and another division would give other shares.", "zero_of_the_shifts": "The blank only adds HfO₂ to HfO₂, which should shift nothing, yet its vacuum step lies 0.26 ± 0.05 V from that of the stack with no layer, for an unknown cause. So the zero of these shifts is unsure by about that much, and those from the blank were mostly more negative than the measured ones.", "threshold_shift_of_all_cells_V": {"mean": -0.614, "standard_error": 0.071, "cells": 126, "mean_from_the_stack_with_no_layer": -0.345}, "r2SCAN": {"vacuum_step_hafnia_less_silica_eV": -1.437, "slab_gap_eV": 4.12, "highest_filled_state_shares": {"Si": 0.01, "O": 0.67, "Hf": 0.03, "Y": 0.02, "Tl": 0.27}, "lowest_empty_state_shares": {"Si": 0.0, "O": 0.39, "Hf": 0.61, "Y": 0.0, "Tl": 0.0}, "threshold_shift_V": -0.257, "largest_force_left_eV_per_angstrom": 0.096, "dopants": {"Tl": {"effective_coordination_number": 3.2, "oxygen_bond_angstrom": 2.652, "share_of_its_oxygens_on_Si": 0.75, "share_of_its_oxygens_on_Hf": 0.25}, "Y": {"effective_coordination_number": 5.01, "oxygen_bond_angstrom": 2.244, "share_of_its_oxygens_on_Si": 0.58, "share_of_its_oxygens_on_Hf": 0.54}}, "Si_O_Si_bridges": 41, "oxygens_on_one_Si": 14, "O_O_bonds": 0}, "structure_from_the_learned_potentials": {"cell_angstrom": [10.5, 10.5, 29.0], "elements": "Si O O O O O Si O O O O O Si Si O Si O O O Si O O O Si O Si Si Si O O Si Si O Si Si Si O O O Si Si O Si O O Si O O O O O Si O Si O O O O Si O Si O Si O O O O O O O O O O O O O O O Hf Hf O O O O O Hf Hf Hf Hf O O O O O O O Hf O Hf Hf O Hf O Hf Hf O O O O O Hf O O O O O O Hf O O O Hf O O Hf Hf O Hf O O Hf O Hf Hf O Hf O O O O O O Hf Hf O Y O Tl Y O Y O O O Y Y O Y Tl O O O", "tags": "110111110011111110000100100001110110001000001000001010101010001011100111111222121221212111212211212222212221112112122112121111122212212211122211111111111111111111", "positions_angstrom": [[9.268, 2.208, 11.661], [0.327, 5.884, 12.143], [5.498, 1.942, 7.719], [6.739, 10.131, 13.55], [9.508, 3.706, 12.274], [3.817, 7.857, 9.828], [2.632, 6.855, 9.379], [2.631, 5.807, 13.503], [8.62, 5.064, 6.62], [3.021, 6.167, 7.926], [2.641, 1.695, 12.166], [7.036, 4.115, 11.023], [5.316, 7.852, 10.463], [6.574, 3.058, 12.163], [5.438, 8.361, 11.976], [5.48, 7.078, 16.626], [5.936, 6.36, 10.52], [2.45, 4.68, 5.717], [6.457, 4.384, 7.948], [3.416, 8.642, 6.18], [3.221, 0.674, 7.359], [8.166, 5.807, 9.231], [1.993, 8.897, 6.976], [6.089, 3.212, 6.897], [9.305, 5.604, 14.312], [8.752, 9.887, 7.242], [2.376, 6.126, 6.411], [6.188, 8.374, 7.731], [5.011, 3.895, 5.894], [3.767, 1.606, 9.802], [1.842, 6.395, 12.183], [4.024, 1.597, 11.412], [9.232, 0.253, 5.942], [7.367, 5.626, 10.652], [9.451, 5.29, 12.737], [0.744, 7.982, 7.503], [3.233, 3.182, 7.712], [9.786, 8.64, 7.414], [1.183, 7.616, 9.056], [7.53, 5.58, 7.735], [8.826, 3.444, 6.521], [0.48, 1.343, 7.56], [0.002, 1.269, 6.0], [3.533, 9.895, 5.15], [2.425, 5.944, 10.712], [3.462, 3.5, 6.113], [7.404, 2.807, 6.049], [4.726, 8.61, 7.114], [8.807, 0.345, 8.561], [3.287, 2.171, 5.206], [4.474, 6.95, 17.988], [3.953, 1.818, 8.261], [7.673, 1.851, 11.79], [2.821, 0.724, 5.753], [1.849, 7.974, 12.492], [9.991, 2.781, 5.593], [5.028, 2.803, 11.813], [9.069, 2.975, 8.063], [5.346, 9.746, 12.861], [6.768, 6.92, 7.313], [9.789, 1.638, 8.62], [0.836, 6.633, 6.573], [2.591, 4.684, 14.716], [7.237, 9.408, 7.068], [4.875, 0.264, 11.691], [9.993, 1.935, 10.214], [1.33, 3.681, 14.489], [3.229, 7.18, 5.499], [1.272, 0.677, 5.239], [8.319, 6.139, 11.877], [6.784, 3.342, 13.735], [6.195, 8.64, 9.331], [1.164, 4.098, 18.342], [9.427, 8.006, 17.844], [9.219, 3.271, 18.084], [10.048, 5.324, 23.801], [1.991, 5.33, 23.84], [7.559, 3.582, 22.032], [0.296, 10.152, 16.271], [0.843, 0.074, 23.421], [7.306, 1.891, 16.102], [10.086, 3.574, 21.843], [1.992, 8.823, 23.84], [1.634, 8.456, 16.556], [4.793, 5.336, 23.782], [10.383, 0.18, 19.727], [3.424, 8.829, 22.305], [10.399, 3.336, 19.77], [2.693, 5.34, 18.069], [3.658, 5.305, 20.067], [4.794, 1.835, 23.784], [9.081, 0.093, 18.025], [10.085, 7.076, 21.844], [4.834, 7.081, 21.823], [10.249, 1.601, 15.668], [6.505, 0.366, 18.564], [8.676, 5.332, 22.328], [4.126, 3.963, 17.804], [8.676, 1.832, 22.328], [0.844, 7.076, 23.422], [7.561, 7.084, 22.032], [6.084, 0.084, 23.415], [4.793, 8.833, 23.779], [2.29, 8.83, 18.438], [0.845, 3.575, 23.422], [2.305, 0.076, 22.022], [4.833, 3.579, 21.827], [4.17, 1.813, 20.08], [6.451, 5.706, 16.565], [6.603, 3.337, 18.361], [6.086, 3.583, 23.415], [9.109, 5.52, 17.013], [4.487, 7.198, 15.411], [7.233, 5.334, 23.845], [3.96, 3.907, 14.85], [2.308, 3.579, 22.025], [10.048, 8.832, 23.8], [7.643, 9.002, 18.525], [0.896, 8.925, 20.002], [1.995, 1.825, 23.84], [3.626, 8.736, 20.168], [6.086, 7.083, 23.412], [7.264, 6.983, 18.876], [6.644, 8.278, 16.73], [5.386, 6.976, 19.85], [7.793, 5.075, 18.485], [1.513, 6.839, 18.824], [3.425, 1.828, 22.308], [7.236, 1.835, 23.85], [7.557, 0.085, 22.034], [4.919, 3.65, 19.614], [7.233, 8.835, 23.846], [3.424, 5.331, 22.308], [4.827, 10.406, 19.657], [2.305, 7.079, 22.021], [8.675, 8.834, 22.326], [6.164, 8.852, 19.963], [3.899, 9.972, 17.947], [1.0, 1.785, 20.076], [4.832, 0.082, 21.827], [10.053, 1.826, 23.796], [10.084, 0.072, 21.841], [10.192, 7.317, 19.602], [7.865, 1.74, 17.993], [8.881, 8.916, 20.203], [8.259, 0.798, 14.385], [1.176, 0.015, 18.092], [4.453, 0.692, 15.944], [1.289, 1.624, 13.756], [9.23, 9.363, 15.257], [8.595, 7.241, 15.817], [8.876, 1.812, 20.139], [9.265, 5.328, 19.984], [1.629, 10.3, 14.795], [10.487, 3.976, 16.302], [5.85, 3.691, 15.718], [2.072, 5.424, 16.107], [2.733, 8.242, 14.593], [10.252, 8.852, 11.41], [9.892, 1.168, 12.748], [4.219, 9.653, 14.006], [6.267, 5.144, 20.047]]}, "structure_after_r2SCAN": {"cell_angstrom": [10.5, 10.5, 29.0], "elements": "Si O O O O O Si O O O O O Si Si O Si O O O Si O O O Si O Si Si Si O O Si Si O Si Si Si O O O Si Si O Si O O Si O O O O O Si O Si O O O O Si O Si O Si O O O O O O O O O O O O O O O Hf Hf O O O O O Hf Hf Hf Hf O O O O O O O Hf O Hf Hf O Hf O Hf Hf O O O O O Hf O O O O O O Hf O O O Hf O O Hf Hf O Hf O O Hf O Hf Hf O Hf O O O O O O Hf Hf O Y O Tl Y O Y O O O Y Y O Y Tl O O O", "tags": "110111110011111110000100100001110110001000001000001010101010001011100111111222121221212111212211212222212221112112122112121111122212212211122211111111111111111111", "positions_angstrom": [[9.31, 1.994, 11.597], [0.233, 5.712, 11.956], [5.498, 1.942, 7.719], [6.824, 9.848, 13.334], [9.537, 3.465, 12.239], [3.798, 7.774, 9.844], [2.602, 6.813, 9.361], [2.568, 5.571, 13.314], [8.62, 5.064, 6.62], [3.021, 6.167, 7.926], [2.725, 1.383, 12.128], [7.02, 3.888, 10.835], [5.314, 7.672, 10.414], [6.635, 2.881, 12.056], [5.439, 8.058, 11.959], [5.516, 6.719, 16.353], [5.902, 6.165, 10.398], [2.45, 4.68, 5.717], [6.457, 4.384, 7.948], [3.416, 8.642, 6.18], [3.221, 0.674, 7.359], [8.19, 5.758, 9.23], [1.993, 8.897, 6.976], [6.089, 3.212, 6.897], [9.426, 5.285, 14.234], [8.752, 9.887, 7.242], [2.376, 6.126, 6.411], [6.188, 8.374, 7.731], [5.011, 3.895, 5.894], [3.794, 1.529, 9.782], [1.756, 6.205, 12.046], [4.097, 1.338, 11.36], [9.232, 0.253, 5.942], [7.328, 5.434, 10.588], [9.439, 5.04, 12.647], [0.744, 7.982, 7.503], [3.233, 3.182, 7.712], [9.786, 8.64, 7.414], [1.172, 7.61, 9.056], [7.53, 5.58, 7.735], [8.826, 3.444, 6.521], [0.48, 1.343, 7.56], [0.002, 1.269, 6.0], [3.533, 9.895, 5.15], [2.371, 5.795, 10.591], [3.462, 3.5, 6.113], [7.404, 2.807, 6.049], [4.726, 8.61, 7.114], [8.807, 0.345, 8.561], [3.287, 2.171, 5.206], [4.505, 6.588, 17.705], [3.953, 1.818, 8.261], [7.718, 1.659, 11.702], [2.821, 0.724, 5.753], [1.761, 7.777, 12.378], [9.991, 2.781, 5.593], [5.099, 2.51, 11.828], [9.069, 2.975, 8.063], [5.392, 9.495, 12.741], [6.768, 6.92, 7.313], [9.789, 1.638, 8.62], [0.836, 6.633, 6.573], [2.595, 4.399, 14.471], [7.237, 9.408, 7.068], [4.92, -0.036, 11.522], [10.091, 1.886, 10.178], [1.338, 3.39, 14.252], [3.229, 7.18, 5.499], [1.272, 0.677, 5.239], [8.215, 5.86, 11.9], [6.879, 3.295, 13.585], [6.192, 8.542, 9.343], [1.168, 3.714, 18.063], [9.476, 7.757, 17.529], [9.192, 2.952, 17.774], [10.065, 4.927, 23.485], [2.008, 4.932, 23.524], [7.576, 3.184, 21.716], [0.313, 9.774, 16.073], [0.86, -0.323, 23.105], [7.28, 1.541, 15.813], [10.102, 3.176, 21.528], [2.009, 8.426, 23.524], [1.625, 8.062, 16.289], [4.809, 4.938, 23.466], [10.404, -0.212, 19.439], [3.44, 8.431, 21.99], [10.384, 2.952, 19.466], [2.696, 4.945, 17.822], [3.656, 4.899, 19.768], [4.811, 1.438, 23.468], [9.11, -0.246, 17.712], [10.102, 6.678, 21.528], [4.85, 6.683, 21.508], [10.255, 1.241, 15.468], [6.528, 0.02, 18.29], [8.693, 4.934, 22.012], [4.14, 3.589, 17.495], [8.692, 1.434, 22.012], [0.86, 6.679, 23.107], [7.578, 6.686, 21.717], [6.101, -0.314, 23.1], [4.809, 8.436, 23.464], [2.307, 8.418, 18.169], [0.861, 3.178, 23.107], [2.322, -0.322, 21.706], [4.85, 3.182, 21.511], [4.176, 1.428, 19.762], [6.488, 5.346, 16.348], [6.6, 2.953, 18.074], [6.102, 3.185, 23.099], [9.2, 5.285, 16.88], [4.544, 6.847, 15.125], [7.249, 4.936, 23.529], [3.98, 3.65, 14.543], [2.324, 3.182, 21.709], [10.065, 8.434, 23.484], [7.659, 8.673, 18.238], [0.898, 8.51, 19.713], [2.011, 1.428, 23.524], [3.656, 8.337, 19.859], [6.102, 6.686, 23.096], [7.345, 6.637, 18.634], [6.674, 7.916, 16.476], [5.429, 6.624, 19.557], [7.793, 4.711, 18.21], [1.495, 6.444, 18.526], [3.441, 1.431, 21.992], [7.252, 1.438, 23.534], [7.574, -0.312, 21.718], [4.934, 3.264, 19.308], [7.249, 8.437, 23.53], [3.44, 4.933, 21.992], [4.843, 10.034, 19.336], [2.321, 6.681, 21.705], [8.692, 8.437, 22.01], [6.184, 8.495, 19.665], [3.917, 9.569, 17.635], [0.993, 1.411, 19.777], [4.849, -0.316, 21.511], [10.069, 1.428, 23.48], [10.1, -0.326, 21.525], [10.172, 6.923, 19.268], [7.88, 1.387, 17.681], [8.896, 8.548, 19.897], [8.342, 0.444, 14.209], [1.23, -0.373, 17.851], [4.212, 0.513, 15.756], [1.314, 1.314, 13.632], [9.296, 9.006, 14.956], [8.643, 6.933, 15.592], [8.884, 1.429, 19.818], [9.266, 4.928, 19.729], [1.762, 10.044, 14.717], [10.482, 3.73, 16.038], [5.812, 3.351, 15.514], [2.1, 5.101, 15.881], [2.807, 7.98, 14.39], [10.057, 8.584, 11.339], [9.94, 0.872, 12.582], [4.289, 9.457, 13.907], [6.27, 4.779, 19.735]]}, "run_times": ["melt and quench of 2 cells with the learned potential PET-MAD, 64 runs (162 atoms): 1,993 to 5,493 s each on 4 vCPUs (AMD EPYC, Intel Xeon).", "r²SCAN relaxation, 126 runs (162 atoms): 98 to 1,571 s each on 16 vCPUs (AMD EPYC, Intel Xeon).", "HSE06 single point, 3 runs (162 atoms): 834 to 1,563 s each on 16 vCPUs (Intel Xeon)."]}